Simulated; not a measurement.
{"subject": "Segregation of As in place of Si to the coincidence interface of C54 TiSi2(001) with Ru(0001)", "series": ["Guests in place of Si at the coincidence interface of C54 TiSi2(001) with Ru(0001), in which the guest changes", "As in place of Si at the interfaces of TiSi2 (C54), in which the other material or the faces that meet changes"], "method": "Plane-wave PAW r²SCAN, at a cutoff of 450 eV, with no spin–orbit coupling, zero-point energy or entropy. The periodic cell has 132 sites and one guest for every 0.79 nm² of the interface, 9.5 Å from its images. Its size is fixed, and its second interface, whose atoms are held, is 14.9 Å away across the TiSi2. The learned potential PET-MAD proposed forms at the interface from 35 starts. r²SCAN relaxed 4 of those forms, mostly the likeliest to be lowest. The perfect crystal, in a cell of 96 sites, was searched likewise. Throughout, the perfect crystal included, the guest replaces one Si atom. It may prefer another sort of site, which isn't compared here. A guest beside a vacancy wasn't tried, and a large one may lie lower there. Nor was it tried on the sites of the Ru or inside that, where it may lie lower. Relaxations ran to 0.015 eV/Å, looser than the program's default, on 6 k-points with a Gaussian smearing of 0.25 eV. Each energy is a single point on 31 k-points, at a smearing of 0.15 eV, with a search for lower electronic states, extrapolated to no smearing. In those the program solves a few k-points and interpolates to the rest, which isn't its default, and the search's trials take a coarser mesh. The other cells' meshes are about as dense. The other methods are such single points on r²SCAN's lowest structures, scaled to their own volume of TiSi2: PBEsol (360 eV, lengths × 0.996) and RPBE (360 eV, lengths × 1.0114). Neighbours are an element's atoms up to 1.25 times as far as its nearest. A segregation energy is a form's energy less that of the guest's lowest form in the perfect crystal, so a negative one means that the interface binds it. Whether the guest would dissolve or precipitate isn't tested.", "known_errors": "In our tests on 6 cases at interfaces, twice the area moved the lowest segregation energy by 0.04 eV on average (8% of the mean size, and at most 0.11 eV), and the change in the work of separation by 0.07 eV on average (8% of the mean size, and at most 0.18 eV). Harder searches on other potentials found a form over 0.05 eV lower, in the bulk or at the interface, in none of 20 random cases, and on the faces in 4 of 20. None of those tests had a compound wire or SiO2. ", "lab_check": "Too few measurements could be compared to pass or fail our segregation energies at interfaces. Against the only one, a loosely measured enthalpy at Al's interface with Al₂O₃, r²SCAN bound the guest too weakly, by 57% of the measured size.", "clean_interface": {"method": "r²SCAN", "surface_cells_of_wire_and_partner": [1, 3], "angle_between_their_shortest_lattice_vectors_deg": 29.9, "wire_strain_percent": 0, "partner_principal_strains_percent": [2.0, 1.4], "wire_thickness_A": 14.9, "partner_thickness_A": 8.4, "wire_atoms_in_a_full_layer": 12, "wire_atoms_added_at_the_interface": 0, "wires_outer_layers": [{"atoms": 12, "spacing_from_the_partners_first_layer_A": 1.99}], "pairs_across_the_interface": {"Si-Ru": {"shortest_A": 2.45, "within_3.08_A": {"pairs_per_nm2": 30.5, "mean_A": 2.51}}, "Ti-Ru": {"shortest_A": 2.61, "within_3.67_A": {"pairs_per_nm2": 15.3, "mean_A": 2.63}}}, "work_of_separation_J_m2": 4.92, "work_of_parting_one_layer_within_the_wire_J_m2": 3.43, "found_by": "learned potentials' searches over translations and the number of the wire's formula units, with the lowest forms relaxed in r²SCAN. The orientation and termination were chosen, and the interface was kept sharp."}, "in_the_perfect_crystal": [{"form": "in place of Si", "r²SCAN": {"site_without_the_guest": {"neighbours": "5 Si at a mean 2.66 Å and 5 Ti at a mean 2.67 Å", "Voronoi_volume_A3": 13.9}, "guest_to_neighbours_A": {"Ti": [2.54, 2.54, 2.72, 2.72, 2.78], "Si": [2.6, 2.6, 2.72, 2.88, 2.88, 3.21, 3.21, 3.22, 3.22]}, "guest_Voronoi_volume_A3": 14.4, "largest_move_of_the_host_A": 0.09, "guest_Bader_charge_e": -0.95}}], "at_the_interface": [{"form": "in place of Si, 3.2 Å from the plane (the roomiest site)", "such_places_per_nm2": 5.09, "r²SCAN": {"site_without_the_guest": {"neighbours": "5 Si at a mean 2.69 Å and 5 Ti at a mean 2.66 Å", "Voronoi_volume_A3": 14.1}, "guest_to_neighbours_A": {"Ti": [2.52, 2.53, 2.7, 2.73, 2.79], "Si": [2.58, 2.7, 2.78, 2.86, 2.91, 3.19, 3.22]}, "guest_Voronoi_volume_A3": 14.6, "largest_move_of_the_host_A": 0.1, "guest_Bader_charge_e": -0.96, "segregation_energy_eV": -0.07}}, {"form": "in place of Si, 3.2 Å from the plane", "such_places_per_nm2": 5.09, "r²SCAN": {"site_without_the_guest": {"neighbours": "5 Ti at a mean 2.66 Å and 5 Si at a mean 2.68 Å", "Voronoi_volume_A3": 14.1}, "guest_to_neighbours_A": {"Ti": [2.51, 2.53, 2.7, 2.74, 2.77], "Si": [2.59, 2.71, 2.74, 2.85, 2.91, 3.2, 3.21]}, "guest_Voronoi_volume_A3": 14.6, "largest_move_of_the_host_A": 0.1, "guest_Bader_charge_e": -0.96, "segregation_energy_eV": -0.04}}, {"form": "in place of Si, 0.9 Å from the plane (the tightest site)", "such_places_per_nm2": 5.09, "r²SCAN": {"site_without_the_guest": {"neighbours": "3 Ru at a mean 2.51 Å, 4 Ti at a mean 2.72 Å and 5 Si at a mean 2.82 Å", "Voronoi_volume_A3": 13.6}, "guest_to_neighbours_A": {"Ru": [2.49, 2.53, 2.62], "Ti": [2.56, 2.7, 2.72, 2.8], "Si": [2.76, 2.77, 2.81, 2.9, 3.22, 3.35]}, "guest_Voronoi_volume_A3": 14.1, "largest_move_of_the_host_A": 0.12, "guest_Bader_charge_e": -0.65, "segregation_energy_eV": 0.49}}, {"form": "in place of Si, 0.9 Å from the plane", "such_places_per_nm2": 5.09, "r²SCAN": {"site_without_the_guest": {"neighbours": "3 Ru at a mean 2.51 Å, 4 Ti at a mean 2.72 Å and 5 Si at a mean 2.82 Å", "Voronoi_volume_A3": 13.6}, "guest_to_neighbours_A": {"Ru": [2.5, 2.54, 2.62], "Ti": [2.59, 2.71, 2.75, 2.75], "Si": [2.73, 2.78, 2.81, 2.89, 3.25, 3.33]}, "guest_Voronoi_volume_A3": 14.2, "largest_move_of_the_host_A": 0.13, "guest_Bader_charge_e": -0.64, "segregation_energy_eV": 0.5}}], "lowest_form": {"segregation_energy_eV": {"r²SCAN": -0.07, "PBEsol": -0.05, "RPBE": -0.07}, "agreement": "In r²SCAN and RPBE the interface binds the guest. In PBEsol the value is within 0.05 eV of zero. They span 0.02 eV, or 29% of the largest."}, "cohesion": {"method": "The cell is parted between its two materials by 13 Å of vacuum, with a dipole correction, and relaxed. The change in the work of separation is the guest's energy on the faces less that in its lowest form at the interface (Rice and Wang's measure), so a positive one strengthens it and a negative one embrittles it. This is ideal brittle parting, with no plasticity, and it matters only as far as the guest gathers there. r²SCAN relaxed 5 of the potential's forms on the faces. The two materials stay joined at the cell's second interface.", "lab_check": "This sort missed its lab check, of the sign of a guest's effect on adhesion. With the guest in the lowest form that counted on either face, r²SCAN (in some cases r²SCAN+rVV10) had the right sign in 12 of 13 cases where it lowers a measured adhesion, and in 6 of 11 where it raises one (3 of 11 before we found values on oxides' faces unsound, and stopped counting them). With the guest kept on the wire's face those were 9 of 13 and 9 of 11. Most of the measurements are loose, and a bare face can be far more reactive than a real one.", "with_the_guest_on_the_face_of_the_wire": {"form": "in place of Si, 0.6 Å beyond the outermost plane of the face of TiSi2", "r²SCAN": {"site_without_the_guest": {"neighbours": "4 Si at a mean 2.68 Å and 4 Ti at a mean 2.71 Å"}, "guest_off_that_site_A": 0.93, "guest_to_neighbours_A": {"Si": [2.32], "Ti": [2.62, 2.64, 2.74]}, "largest_move_of_the_host_A": 0.42, "guest_Bader_charge_e": -1.05, "change_in_work_function_eV": 0.26, "segregation_energy_eV": -0.73}, "change_in_work_of_separation_eV_per_guest": {"r²SCAN": -0.66, "PBEsol": -0.37, "RPBE": -0.65}, "at_this_coverage": {"r²SCAN": {"J_m2": -0.13, "percent_of_the_clean_work": -2.7}}, "agreement": "The methods agree on the sign. In r²SCAN, PBEsol and RPBE it lowers the work of this parting, which may not be the easiest. They span 0.29 eV, or 44% of the largest."}, "with_the_guest_on_the_face_of_the_other_material": "No form there counted, so there's no value, though that parting may be the easier one.", "notes_on_the_results": {"doubts": ["The clean TiSi2 parts more easily within itself, so this isn't where the joint would break, and its own atoms may also gain by staying on the other face."]}}, "structure": {"about": "The lowest form at the interface, relaxed in r²SCAN, in Å, from the guest outwards. The interface is normal to z.", "cell": [[9.515, 0.0, 0.0], [4.715, 8.265, 0.0], [-1.969, -2.081, 23.231]], "atoms": "As 0.00 0.00 0.00; Ti -0.04 1.41 2.08; Ti 1.24 -0.64 -2.11; Si -1.15 0.80 -2.17; Ti 0.06 -2.69 0.06; Si -2.35 -1.33 0.01; Ti -2.33 1.41 0.04; Si -0.02 -1.50 2.34; Ti 2.41 1.41 0.05; Si 2.54 -1.32 0.01; Si 0.07 2.91 0.03; Si -1.19 -2.07 -2.12; Si 1.19 2.10 -2.12; Si 2.34 0.04 2.28; Si -2.45 0.04 2.27; Ti -3.51 -0.63 -2.12; Ti 2.35 -2.72 2.10; Si 1.29 -3.36 -2.11; Ti -2.41 -2.72 2.10; Ru -0.89 -0.06 4.15; Ti -1.16 3.49 -2.12; Si 2.35 2.72 2.27; Si -2.40 2.71 2.26; Si 3.65 0.77 -2.11; Ti -1.14 -0.64 -4.25; Si 1.27 0.76 -4.24; Si 3.60 -2.06 -2.12; Ru 1.46 1.30 4.24; Si -0.05 -4.11 2.26; Ru 1.51 -1.45 4.21; Si -4.74 0.00 0.01; Si 2.38 4.13 0.01; Si -2.39 4.13 0.01; Si 1.22 -2.03 -4.24; Si -1.18 2.12 -4.27; Ru -0.90 2.68 4.19; Ru -0.90 -2.85 4.27; Si -3.46 -3.37 -2.12; Ti 4.72 1.42 2.10; Ti -4.70 -2.71 0.05; Ti 3.60 3.49 -2.12; Si -4.76 -1.40 2.27; Ru -3.26 -1.45 4.21; Ru -3.30 1.30 4.25; Si -1.09 -3.38 -4.25; Si -3.49 0.76 -4.25; Si 4.81 2.84 0.02; Ti 3.62 -0.64 -4.24; Ti 1.22 3.49 -4.25; Ru 3.87 -0.06 4.17; Si -3.54 -2.03 -4.25; Si 3.58 2.10 -4.25; Ru 1.51 -4.20 4.16; Ru 3.85 2.68 4.21; Ru -0.12 1.31 6.31; Ru -0.10 -1.45 6.34; Si 0.10 -1.31 -6.38; Ti 0.05 1.42 -6.38; Si 5.94 2.09 -2.11; Si -4.80 -4.08 2.27; Ru 2.28 -0.06 6.34; Ru -3.25 -4.20 4.16; Si -2.37 0.03 -6.38; Ru -2.48 -0.06 6.34; Si 2.39 0.03 -6.38; Ru 2.25 2.68 6.34; Ru 2.28 -2.83 6.32; Ti -2.31 -2.71 -6.37; Ru -2.50 2.68 6.34; Ti 2.44 -2.71 -6.37; Si -2.31 2.82 -6.38; Ru -2.48 -2.82 6.33; Si 2.46 2.82 -6.38; Ru -0.08 -4.20 6.35; Ru -5.66 -2.83 4.25; Si -0.01 4.16 -6.39; Ru 4.64 1.31 6.32; Si -5.85 -3.38 -4.25; Si -4.66 -1.31 -6.38; Ti 4.80 1.42 -6.37; Ti 5.98 3.49 -4.24; Ru -4.86 -1.45 6.34; Ru -0.89 -0.06 8.40; Si -0.01 0.04 -8.50; Ru 1.46 1.31 8.43; Ru 1.49 -1.45 8.40; Ru -0.91 2.68 8.40; Si -2.28 -1.33 -8.51; Ru -0.89 -2.83 8.43; Ti 0.06 -2.71 -8.54; Si 2.48 -1.32 -8.51; Si 0.08 2.81 -8.51; Ti -2.34 1.43 -8.54; Si 4.74 4.16 -6.38; Ti 2.41 1.43 -8.54; Ru -4.84 -4.20 6.34; Ru -3.27 -1.44 8.41; Ru -3.29 1.31 8.43; Ru 3.86 -0.07 8.40; Ru 1.51 -4.20 8.41; Ru 3.84 2.68 8.41; Si 4.75 0.04 -8.50; Si 2.35 4.17 -8.50; Ru -3.25 -4.20 8.40; Ti -4.70 -2.70 -8.54; Si 4.84 2.81 -8.51; Ru -5.65 -2.83 8.43; Ru -0.11 -1.45 10.50; Ru -0.10 1.32 10.58; Ti 1.18 -0.73 -10.58; Ru 2.27 -0.05 10.54; Ru -2.49 -0.05 10.54; Si -1.24 0.71 -10.76; Si 1.17 2.00 -10.75; Si -1.19 -2.13 -10.75; Ru 2.25 2.68 10.50; Ru -2.51 2.68 10.50; Ti -1.22 3.41 -10.58; Ru 2.29 -2.81 10.58; Ti -3.57 -0.73 -10.58; Ru -2.46 -2.81 10.58; Si 3.51 0.71 -10.76; Ru -0.08 -4.18 10.54; Si 3.57 -2.13 -10.75; Ru 4.65 1.32 10.58; Ru -4.87 -1.45 10.50; Ti 3.54 3.41 -10.58; Si 7.11 4.18 -8.50; Si 1.11 4.84 -10.76; Ru -4.84 -4.18 10.54; Si 5.93 2.00 -10.75; Si 5.87 4.84 -10.76"}, "run_times": ["relaxations with the learned potential PET-MAD, which propose the guest's sites, 3 runs (96 to 132 atoms): 63 to 176 s each on 16 vCPUs (AMD EPYC).", "r²SCAN relaxation, 16 runs (96 to 132 atoms): 79 to 1,681 s each on 8 vCPUs (AMD EPYC, Intel Xeon).", "r²SCAN single point, with a search for lower electronic states, in the DFT code, 2 runs (96 atoms): 330 to 446 s each on 8 vCPUs (AMD EPYC).", "PBEsol stresses of the perfect crystal, for its lattice, in the DFT code (6 atoms): 76 s on 16 vCPUs (AMD EPYC).", "PBEsol single point, with a search for lower electronic states, in the DFT code, 2 runs (96 atoms): 163 to 216 s each on 8 vCPUs (AMD EPYC, Intel Xeon).", "RPBE stresses of the perfect crystal, for its lattice, in the DFT code (6 atoms): 59 s on 16 vCPUs (AMD EPYC).", "RPBE single point, with a search for lower electronic states, in the DFT code, 2 runs (96 atoms): 179 to 221 s each on 8 vCPUs (AMD EPYC, Intel Xeon).", "r²SCAN single point, with a search for lower electronic states, in the DFT code, 5 runs (132 atoms): 516 to 1,385 s each on 16 vCPUs (AMD EPYC, AMD EPYC 9755, Intel Xeon).", "PBEsol single point, with a search for lower electronic states, in the DFT code (132 atoms): 491 s on 16 vCPUs (Intel Xeon).", "PBEsol single point, with a search for lower electronic states, in the DFT code, 2 runs (132 atoms): 18 to 25 s each on one H200.", "RPBE single point, with a search for lower electronic states, in the DFT code, 2 runs (132 atoms): 211 to 291 s each on 16 vCPUs (AMD EPYC).", "r²SCAN single point, with a search for lower electronic states, in the DFT code (132 atoms): 56 s on one H200.", "r²SCAN single point, with a search for lower electronic states, in the DFT code, 2 runs (132 atoms): 60 to 62 s each on one H100.", "PBEsol single point, with a search for lower electronic states, in the DFT code, 2 runs (132 atoms): 27 to 30 s each on one H100.", "RPBE single point, with a search for lower electronic states, in the DFT code, 2 runs (132 atoms): 23 to 25 s each on one H100.", "RPBE single point, with a search for lower electronic states, in the DFT code (132 atoms): 22 s on one H200."]}